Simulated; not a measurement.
{"fragment": "Mo(cyclo[CCHCHCHCHCH])(C6H6)", "formula": "MoC12H11", "covered_by": "O*, 20 in the cell, or 11.4 a nm²", "abbreviations": {"C6H6": "benzene, C6H6"}, "face": "Mo(110)", "about": "Part of a network of reactions for the thermal atomic layer deposition of Mo on itself. The slab was cut from the crystal at rev-vdW-DF2's lattice (a = 3.149 Å), and is 6.7 Å thick, with its lowest 50% of atoms held. In rev-vdW-DF2's tests of this slab with Cl, CO and an adatom, a finer k-mesh than the energies' moved an energy of adsorption by up to 0.03 eV (1.5%), a wider cell (where the site was the same) by 0.02 eV (0.8%), and more held layers by 0.02 eV (0.9%), where the percentages are of those energies' mean size. ", "method": "Plane-wave PAW DFT in our DFT code. rev-vdW-DF2 made the structures and vibrations, from starts that learned potentials proposed, and r²SCAN+rVV10, optB88-vdW and RPBE are single points on those structures. optB88-vdW is close kin to rev-vdW-DF2, so their agreement shows little. RPBE has no dispersion, so it binds large fragments too weakly, to the slab and to each other. A star marks what is adsorbed. Energies are electronic, with no zero-point energy unless they say so. PET-MAD ran with D3 dispersion. The slab is Mo100, with its lowest 50 atoms held, in a cell of 1.75 nm² by 25 Å, with a dipole correction. Its k-mesh is 2×2 shifted for structures and 3×3 for energies, which are extrapolated from a Gaussian smearing of 0.2 eV. Each energy had a search for lower electronic states. rev-vdW-DF2's also tested for a magnet, and the other methods have spin only where it found one. In a bond or a structure the slab's atoms are marked (s) and the layer's (l), and z is from the slab's highest atom under the layer alone. Atoms count as bonded within 1.22 times the sum of their covalent radii plus 0.1 Å, and hollows of different stacking aren't told apart. Wavenumbers are with the slab held still, so by the reduced mass the stretch of a bond to one of its atoms is too low, by up to about half where that atom is much the lighter. The layer is held still too, so the stretch of a heavy atom's bond to one of its light atoms can be several times too low. The layer's copies are spectators, and whatever the equation names is added to them. Every structure has that same count, which stay whole on the slab but are arranged anew, and its energy is taken against the layer alone, as its own search arranged it, which needn't be the lowest way. What is added can squeeze the spectators into the rest of a small cell, which can cost more than on a wide face at this coverage. Only a metal atom that is added, bare or in a complex, may bond to spectators, and not if one of its ligands is their like. Any other bond to one counts as another species, and so as another step. Whether such a layer would form, or last at a process's temperature, isn't tested here.", "the_layer_alone_in_rev-vdW-DF2": {"copies_by_their_bonds": {"O to 3 Mo": 16, "O to 4 Mo": 4}}, "known_errors": ["Against 9 binding energies of H, O and small molecules on Ru, Rh and Ir, derived from measurements, the mean absolute error was 0.33 eV (29% of the mean size) in rev-vdW-DF2, 0.49 (43%) in r²SCAN+rVV10, 0.33 (29%) in optB88-vdW and 0.29 (25%) in RPBE. In rev-vdW-DF2, all of them were too strong. RPBE's error is mostly that of NH₃ and two alkanes, which it binds too weakly or not at all. In rev-vdW-DF2, 7 differences between them of over 0.2 eV (0.61 on average) were 25% off, and 100% had the right sign. So rev-vdW-DF2 missed our pass mark (0.2 eV and 25%, with differences under 50% off and 85% right in sign). Trends between faces are barely tested. No measured case had a halogen, a precursor or a large ligand, or was on Mo or a compound.", "In all 26 whole reactions that were checked against tabulated enthalpies (of metal halides, carbonyls and RuO₄), all four methods put the way from the gaseous precursor to the film too far uphill, by a mean 1.6 to 1.9 eV a molecule (47% to 57% of the mean size). Their spread doesn't show this error, and how it's shared among the steps is unknown.", "That check is of clean faces. Among spectators only two values were checked, water's binding among O on Ru and CO's barrier to burning among O on Rh (with 0.44 of a layer, against the measured 0.5), and the mean absolute error was 0.18 eV (20% of the mean size) in rev-vdW-DF2, 0.33 (37%) in r²SCAN+rVV10, 0.18 (21%) in optB88-vdW and 0.27 (30%) in RPBE. These are too few for a pass.", "A lower arrangement may exist. A fragment that is no step's reactant has seldom had such a start.", "Of 161 random states and tops on covered faces, a search twice as long from another seed found one lower by over 0.1 eV for 29 (18%), by 1.12 eV at most, and only a higher one for 25. It found one for 1 of the 2 that had none.", "In 14 random cases with no spin in the narrower cells, VASP's r²SCAN+rVV10 gave the saddles' heights over their two ends within 0.008 eV of this program's on average (1.0% of their mean size), and 0.04 eV at worst."], "search": "The learned potential PET-MAD relaxed 56 starts, and then 32 changes to the lowest. One more had DFT's state on the clean face, held while the spectators settled. Some were set aside, as it broke up (2 starts); one of the slab's atoms left its site (1 start); two spectators came within bonding distance (1 start). Another learned potential relaxed the lowest again. DFT relaxed 5 of the proposed structures.", "reaction": "Mo(solid) + 12 CH4(g) → Mo(cyclo[CCHCHCHCHCH])(C6H6)* + 18.5 H2(g)", "its_energy_eV": {"covered": {"rev-vdW-DF2": 11.38, "r²SCAN+rVV10": 12.78, "optB88-vdW": 11.32, "RPBE": 15.84, "range": "4.52 eV, 35% of their mean size (1.46 eV without RPBE)", "signs": "agree"}, "clean": {"rev-vdW-DF2": 9.31, "r²SCAN+rVV10": 10.69, "optB88-vdW": 9.5, "RPBE": 13.77}}, "rise_from_the_clean_face_eV": {"rev-vdW-DF2": 2.07, "r²SCAN+rVV10": 2.09, "optB88-vdW": 1.82, "RPBE": 2.07, "range": "0.27 eV, 13% of their mean size (0.27 eV without RPBE)", "signs": "agree"}, "in_rev-vdW-DF2": {"bonded": "Mo to 4 Mo; C to 1 Mo (×3); C to 2 Mo (×2); Mo to a spectator's O", "bonded_on_the_clean_face": "Mo to 4 Mo; C to 1 Mo (×6); C to 2 Mo (×4); C to 3 Mo", "bonds_to_the_slab_Å": {"Mo1–Mo(s)": [2.7, 2.79, 2.94, 3.12], "C14–Mo(s)": [2.1], "C15–Mo(s)": [2.54, 2.56], "C17–Mo(s)": [2.3], "C21–Mo(s)": [2.32], "C23–Mo(s)": [2.61, 2.64]}, "own_bonds_Å": {"Mo1–C2": 2.39, "Mo1–C4": 2.35, "C2–C4": 1.42, "Mo1–C6": 2.38, "C4–C6": 1.42, "Mo1–C8": 2.42, "C6–C8": 1.41, "Mo1–C10": 2.38, "C8–C10": 1.42, "Mo1–C12": 2.42, "C2–C12": 1.41, "C10–C12": 1.42, "Mo1–C14": 2.2, "C14–C15": 1.46, "C15–C17": 1.43, "C17–C19": 1.43, "C19–C21": 1.43, "C14–C23": 1.45, "C21–C23": 1.42}, "bader_charge_e": 0.26, "bader_charges_e": {"Mo1": 1.02, "C2": -0.08, "C4": -0.11, "C6": -0.08, "C8": -0.08, "C10": -0.1, "C12": -0.08, "C14": -0.45, "C15": -0.19, "C17": -0.15, "C19": -0.15, "C21": -0.14, "C23": -0.16}, "work_function_eV": {"the_layer_alone": 6.07, "with_it": 4.74}, "wavenumbers_cm-1": "51 77 104 142 144 150 182 184 204 241 257 270 288 299 310 379 416 459 537 581 583 586 589 618 678 770 824 848 854 876 891 907 917 924 937 956 963 966 971 994 998 999 1007 1011 1117 1124 1129 1138 1150 1216 1294 1320 1360 1364 1368 1416 1429 1430 1433 1483 1498 3054 3072 3085 3100 3104 3105 3112 3119 3121 3122 3129", "to_the_nearest_spectators_Å": ["Mo1–O(l) 2.07", "H13–O(l) 2.18", "H20–O(l) 2.45"], "structure_Å": "Mo1 0.00 0.00 2.11; C2 1.45 -0.54 3.93; H3 2.50 -0.25 3.95; C4 0.46 0.37 4.39; H5 0.74 1.34 4.81; C6 -0.91 -0.02 4.31; H7 -1.68 0.65 4.68; C8 -1.28 -1.25 3.74; H9 -2.32 -1.54 3.66; C10 -0.29 -2.11 3.19; H11 -0.58 -3.07 2.76; C12 1.08 -1.77 3.36; H13 1.85 -2.44 2.98; C14 -1.76 1.33 2.09; C15 -3.11 0.78 2.14; H16 -3.22 -0.29 2.34; C17 -4.26 1.60 2.38; H18 -5.16 1.16 2.80; C19 -4.12 3.02 2.34; H20 -4.97 3.63 2.65; C21 -2.81 3.58 2.42; H22 -2.69 4.58 2.83; C23 -1.67 2.77 2.21; H24 -0.69 3.21 2.42; Mo(s) -1.07 -1.25 -0.03; Mo(s) -1.87 1.34 0.00; Mo(s) 1.64 -1.06 -0.10; Mo(s) 0.75 1.52 -0.10; Mo(s) -4.58 1.34 0.12; Mo(s) -2.74 3.94 0.13; O(l) 1.83 0.51 1.28; O(l) 2.93 -2.01 1.13; O(l) -5.12 5.57 1.16"}, "notes": ["Mo(cyclo[CCHCHCHCHCH])(C6H6)* is bound differently on the clean face (Mo to 4 Mo; C to 1 Mo (×6); C to 2 Mo (×4); C to 3 Mo), so the two faces' values are of unlike states."], "doubts": ["Some of these results are doubtful; see the notes after them."], "notes_on_the_results": {"doubts": ["Mo(cyclo[CCHCHCHCHCH])(C6H6)* has a ring that lies on the surface, and holds its Mo by only one carbon, so it's well on the way to splitting.", "Mo(cyclo[CCHCHCHCHCH])(C6H6)* on the clean face has a ring that lies on the slab, and holds its Mo by only one carbon, so it's well on the way to splitting."]}, "run_times": ["a search for a fragment's layers with the learned potential PET-MAD (137 atoms): 3,365 s on 16 vCPUs (AMD EPYC).", "anneals by molecular dynamics, and relaxations with a learned potential, and not DFT (120 atoms): 127 s on one shared H100.", "relaxations with a learned potential, and not DFT, 2 runs (120 to 144 atoms): 2 s each on one shared H100.", "rev-vdW-DF2 relaxation of a slab in our DFT code, 10 runs (120 to 144 atoms): 97 to 1,668 s each on 16 vCPUs (AMD EPYC, Intel Xeon).", "rev-vdW-DF2 single point on a slab in our DFT code, with a search for lower electronic states, 3 runs (120 atoms): 42 to 709 s each on 16 vCPUs (AMD EPYC).", "a search for a fragment's poses with the learned potential PET-MAD (124 atoms): 983 s on 16 vCPUs (AMD EPYC).", "a search for a fragment's poses among spectators with the learned potential PET-MAD (144 atoms): 578 s on 16 vCPUs (AMD EPYC).", "a search for spectators' places around a held fragment with the learned potential PET-MAD (144 atoms): 265 s on 16 vCPUs (AMD EPYC).", "r²SCAN+rVV10 single point on a slab in our DFT code, with a search for lower electronic states, 2 runs (120 to 144 atoms): 326 to 659 s each on 16 vCPUs (AMD EPYC).", "optB88-vdW single point on a slab in our DFT code, with a search for lower electronic states, 2 runs (120 to 144 atoms): 104 to 262 s each on 16 vCPUs (AMD EPYC).", "RPBE single point on a slab in our DFT code, with a search for lower electronic states, 2 runs (120 to 144 atoms): 114 to 155 s each on 16 vCPUs (AMD EPYC).", "a run of our DFT code that needed more memory, 2 runs (144 atoms): 411 to 489 s each on 16 vCPUs (AMD EPYC).", "rev-vdW-DF2 single point on a slab in our DFT code, with a search for lower electronic states, 2 runs (144 atoms): 476 to 656 s each on 32 vCPUs (AMD EPYC, Intel Xeon).", "rev-vdW-DF2 force constants of an adsorbate by finite differences in our DFT code, 4 runs (144 atoms): 1,396 to 2,479 s each on 16 vCPUs (AMD EPYC)."]}